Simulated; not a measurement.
{"formula": "NaSr2AlP3", "space_group": "C2/m", "property": "orbital make-up of the electronic states", "method": {"name": "r²SCAN, with Löwdin's projections of the states", "program": "our DFT code", "known_error": "In our tests on 61 crystals, our DFT code and VASP agreed within 0.05 eV on a centre and 1 point on a share nine times in ten, but another choice of orbitals often changes a share by 10 to 60% of itself, and typically moves a centre by 0.1 eV, or by 0.3 for an early metal's d and 0.7 for a metal's p."}, "notes": ["Our DFT code projects the states on free atoms' orbitals, made orthogonal by Löwdin's method, and our own script averages over energy, so counts and shares are approximate.", "A shell's centre is the mean energy of the middle 80% of its filled states, over all its element's atoms, and its marks are the means around their 10% and 90% points. Its count includes its share of the bonds, so a formally empty shell has one too.", "Energies are from the valence-band top, and states are counted down to −17 eV. A shell may have gaps between its marks, so its centre is a mean and needn't be a level. Weight in a distant band can pull a mark far out, and the centre too.", "The shares of the highest filled and the lowest empty state are means over any states that are degenerate with them. Those within 0.3 eV can differ, since a flatter band nearby can outweigh that state.", "The rest of the states lies in shells that aren't named, such as most elements' outer s, or in no orbital, as between the atoms. Most metals' empty p shells aren't projected on, so their neighbours' counts and shares take in part of that weight.", "The empty d shell of Sr is projected on for the shares, and not for the counts.", "The d shell of Sr is wide enough to take in part of the neighbours' states, so its weight in the filled states can be too high."], "values": {"filled_shells": {"Al 3p": {"electrons_per_atom": 1.9, "centre_eV": null, "lower_mark_eV": null, "upper_mark_eV": -2.1}, "P 3p": {"electrons_per_atom": 4.5, "centre_eV": -2.3, "lower_mark_eV": -4.5, "upper_mark_eV": -0.9}}, "shares_within_0.3_eV_of_the_valence_band_top_percent": {"P 3p": 78, "Sr 4d": 17, "Al 3p": 1, "the rest": 4}, "shares_within_0.3_eV_of_the_conduction_band_bottom_percent": {"Sr 4d": 49, "P 3p": 28, "Al 3p": 3, "the rest": 20}, "shares_of_the_highest_filled_state_percent": {"P 3p": 87, "Sr 4d": 10, "the rest": 3}, "shares_of_the_lowest_empty_state_percent": {"Sr 4d": 53, "P 3p": 26, "Al 3p": 2, "the rest": 19}}, "structure": {"cell": {"a": 13.441, "b": 9.062, "c": 11.541, "beta": 107}, "sites": [["Na", "4g", 0, 0.1967, 0], ["Na", "4i", 0.146, 0, 0.2347], ["Sr", "4e", 0.25, 0.25, 0], ["Sr", "4f", 0.25, 0.25, 0.5], ["Sr", "8j", 0.0297, 0.278, 0.6859], ["Al", "4i", 0.1973, 0, 0.7329], ["Al", "4i", 0.4094, 0, 0.8827], ["P", "4i", 0.0868, 0, 0.5123], ["P", "4i", 0.0896, 0, 0.8618], ["P", "4i", 0.4107, 0, 0.0942], ["P", "4i", 0.4126, 0, 0.4868], ["P", "8j", 0.1839, 0.2959, 0.2279]], "relaxed_in": "r²SCAN", "starting_structure": "a calculated one from the Materials Project"}, "ground_state": {"method": "r²SCAN", "program": "our DFT code", "energy_above_hull_meV_per_atom": 0, "magnetic_order": "none"}, "notes_on_the_results": {"notes": ["Part of Al 3p lies far down, among the s bands, which pull its lower mark down to −10.4 eV, and can pull its centre too, which comes out at −5.50 eV, so neither is given as a value.", "The remaining notes are on the crystal's structure and ground state.", "At its size, the gap in r²SCAN is typically 20 to 40% too narrow, by our tests, and can be under half the real one."]}, "run_times": {"this_property": ["Our DFT code, r²SCAN single point with density of states, 2 runs (28 atoms, 48 k-points, 320-point k-mesh for the density of states): 81 s to 1.9 min each on 16 vCPUs (AMD EPYC).", "Of these, the runs added for the analysis of the shells (methods run: r²SCAN) used 22 vCPU-minutes.", "Of these, the runs added for the analysis of the band edges (methods run: r²SCAN) used 31 vCPU-minutes.", "A calculation may also rest on runs that weren't added for it."]}}